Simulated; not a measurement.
{"step": "SiIN(C(CH3)(NCH3))(CH3)* → SiN(C(CH3)(NCH3))(CH3)* + I*", "face": "CoSi₂(110)", "about": "Part of a network of reactions for the thermal atomic layer deposition of CoSi2 on itself. The slab was cut from the crystal at rev-vdW-DF2's lattice (a = 5.349 Å), and is 7.6 Å thick, with its lowest 60% of atoms held and Co and Si outermost. In rev-vdW-DF2 its surface energy is 16% above that of the lowest face that was tried, (111), at chemical potentials midway between those of the film's equilibria with its two neighbouring solids. In rev-vdW-DF2's tests of this slab with Cl, CO and an adatom, a finer k-mesh than the energies' moved an energy of adsorption by up to 0.03 eV (1.8%), a wider cell (where the site was the same) by 0.02 eV (1.3%), and more held layers by 0.03 eV (1.8%), where the percentages are of those energies' mean size.", "method": "Plane-wave PAW DFT in our DFT code. rev-vdW-DF2 made the structures and vibrations, from starts that learned potentials proposed, and r²SCAN+rVV10, optB88-vdW and RPBE are single points on those structures. optB88-vdW is close kin to rev-vdW-DF2, so their agreement shows little, and RPBE has no dispersion, so it binds large fragments too weakly. A star marks what is adsorbed. Each fragment is alone in its cell on a clean face, where a film that grows is crowded and rough. Energies are electronic, with no zero-point energy unless they say so. The slab is Co30Si60, with its lowest 54 atoms held, in a cell of 1.21 nm² by 25 Å, with a dipole correction. Its k-mesh is 2×2 shifted for structures and 3×3 shifted for energies, which are extrapolated from a Gaussian smearing of 0.2 eV. Each energy had a search for lower electronic states. rev-vdW-DF2's also tested for a magnet, and the other methods have spin only where it found one. Wavenumbers are with the slab held still, so by the reduced mass the stretch of a bond to one of its atoms is too low, by up to about half where that atom is much the lighter. Reactants and products are each at their lowest found, and apart, from runs that aren't among those timed here. Atoms count as bonded within 1.22 times the sum of their covalent radii plus 0.1 Å, and hollows of different stacking aren't told apart.", "search": "The learned potential PET-MAD began 18 scans and 40 guesses with the bonds half made, and refined the lowest, which it also tried at 24 other places. Another learned potential climbed from 32 copies of the lowest tops. DFT tried 4 of the lowest paths, and a lower one may exist. Moves between sites and conformers are taken to be faster than the step. One calculator jumped between all these structures, which is the likely cause of any warning on its trajectory's energy.", "known_errors": ["Against 15 barriers of small molecules on Ru, Rh, Ir and NiAl, derived from measurements (three are those of functionals that match molecular beams, one of them RPBE), the mean absolute error was 0.41 eV (46% of the mean size) in rev-vdW-DF2, 0.50 (55%) in r²SCAN+rVV10, 0.35 (39%) in optB88-vdW and 0.16 (18%) in RPBE. On average rev-vdW-DF2 put the 7 from the gas 0.56 eV (77%) too low, the 5 splittings on the surface 0.29 eV (31%) too low and the 3 recombinations 0.28 eV (22%) too high. In rev-vdW-DF2, 29 differences between them of over 0.2 eV (0.87 on average) were 58% off, and 86% had the right sign. So rev-vdW-DF2 missed our pass mark (0.2 eV and 25%, with differences under 50% off and 85% right in sign). RPBE met it. Trends between faces are barely tested. No measured case had a halogen, a precursor or a large ligand, or was on Mo or a silicide.", "A random 162 steps were searched again on PET-MAD alone, about three times as hard and from another seed. In rev-vdW-DF2 its top was over 0.1 eV lower (about 14% of a typical barrier) in 24, and that much higher in 11. Only 10 of the lower ones were converged saddles that lead to the products, and those were at most 0.5 eV lower.", "As a test of the program alone, VASP made r²SCAN+rVV10 single points on the same structures for 1099 steps of smaller fragments without spin. Its barriers differed from our DFT code's by a mean 0.004 eV (0.6% of their mean size), and by at most 0.03."], "outcome": "The top is a saddle that was converged on DFT's forces, with a negative curvature along its mode. DFT relaxations from its two sides gave the structures before and after it. Those could stop at 0.05 eV/Å, so either may be a shelf and no true minimum.", "top_above_the_reactants_eV": {"rev-vdW-DF2": 0.3, "r²SCAN+rVV10": 0.31, "optB88-vdW": 0.36, "RPBE": 0.51, "range": "0.21 eV, 57% of their mean size (0.06 eV without RPBE)"}, "reaction_energy_eV": {"rev-vdW-DF2": -0.69, "r²SCAN+rVV10": -0.91, "optB88-vdW": -0.46, "RPBE": -1.09, "range": "0.63 eV, 80% of their mean size (0.45 eV without RPBE)", "signs": "agree"}, "rates": {"about": "By transition-state theory, at kT/h over the highest in free energy of the top and the two sides, with no tunnelling, diffusion or count of equivalent paths. Where two fragments meet, a constant is per site, and is to be multiplied by both coverages. The adsorbate's atoms vibrate harmonically on a rigid slab, with imaginary modes and those under 50 cm⁻¹ raised to that, which understates the entropy of what is loosely bound.", "°C": [200, 300, 400], "forward": {"rev-vdW-DF2_zero_point_change_to_the_top_eV": -0.02, "rev-vdW-DF2_prefactor_over_the_top_at_300_°C_per_s": "1.9e+12", "log10_rate_constant_per_s": {"rev-vdW-DF2": [9.3, 9.8, 10.2], "r²SCAN+rVV10": [9.2, 9.7, 10.1], "optB88-vdW": [8.7, 9.3, 9.8], "RPBE": [7.0, 7.9, 8.6], "range": [2.3, 1.9, 1.6], "range_without_RPBE": [0.6, 0.5, 0.4]}}, "backward": {"rev-vdW-DF2_zero_point_change_to_the_top_eV": -0.04, "rev-vdW-DF2_prefactor_over_the_top_at_300_°C_per_s": "7.4e+10", "log10_rate_constant_per_s": {"rev-vdW-DF2": [0.7, 2.5, 3.7], "r²SCAN+rVV10": [-1.7, 0.5, 2.0], "optB88-vdW": [2.6, 4.0, 5.0], "RPBE": [-5.8, -2.9, -0.9], "range": [8.4, 6.9, 5.9], "range_without_RPBE": [4.3, 3.5, 3.0]}}}, "in_rev-vdW-DF2": {"apart": {"SiIN(C(CH3)(NCH3))(CH3)*": "N to 1 Si; C to 1 Si; Si to 1 Co and 1 Si", "SiN(C(CH3)(NCH3))(CH3)*": "N to 1 Co; Si to 2 Co and 4 Si", "I*": "I to 1 Co and 1 Si"}, "along_the_path": {"before": {"eV_against_the_top_on_the_structures_mesh": -0.26, "parting_Si16–I17_Å": 2.62, "bonded": "N to 1 Si; C to 1 Si; Si to 1 Co and 1 Si; I to 1 Co"}, "top": {"eV_against_the_top_on_the_structures_mesh": 0.0, "parting_Si16–I17_Å": 3.35, "bonded": "N to 1 Si; C to 1 Si; Si to 1 Co and 2 Si; I to 1 Co and 1 Si"}, "after": {"eV_against_the_top_on_the_structures_mesh": -0.01, "parting_Si16–I17_Å": 3.59, "bonded": "N to 1 Si; C to 1 Si; Si to 1 Co and 2 Si; I to 1 Co and 1 Si"}}, "at_the_top": {"bonds_to_the_slab_Å": {"N5–Si(s)": [1.76], "C6–Si(s)": [2.02], "Si16–Co(s)": [2.15], "Si16–Si(s)": [2.34, 2.92], "I17–Co(s)": [2.6], "I17–Si(s)": [2.96]}, "own_bonds_Å": {"C1–N5": 1.46, "N5–C6": 1.45, "C6–C7": 1.53, "C6–N11": 1.5, "N11–C12": 1.46, "N11–Si16": 1.71}, "bader_charge_e": -1.17, "bader_charges_e": {"C1": 0.33, "N5": -1.4, "C6": 0.1, "C7": 0.02, "N11": -1.42, "C12": 0.34, "Si16": 1.08, "I17": -0.3}, "work_function_eV": {"clean": 5.09, "with_it": 4.36}, "d_band_centre_of_the_bonded_atoms_when_clean_eV": -1.17, "largest_move_of_a_slab_atom_Å": 0.34, "wavenumbers_cm-1": "11i 48 77 87 107 129 160 190 199 229 231 248 266 271 278 311 323 364 458 480 653 707 826 860 1010 1034 1062 1081 1089 1101 1146 1180 1210 1346 1389 1394 1410 1422 1427 1433 1444 1458 2896 2904 2923 2947 2960 2973 2988 3003 3006", "structure_Å": "C1 0.00 0.00 2.68; H2 0.05 1.09 2.84; H3 0.17 -0.51 3.64; H4 -1.03 -0.24 2.35; N5 0.94 -0.44 1.64; C6 2.36 -0.41 1.92; C7 2.78 0.69 2.90; H8 2.40 0.49 3.91; H9 2.42 1.67 2.57; H10 3.88 0.73 2.95; N11 2.82 -1.75 2.41; C12 2.02 -2.47 3.38; H13 1.00 -2.64 2.99; H14 2.48 -3.45 3.57; H15 1.95 -1.93 4.34; Si16 4.27 -2.31 1.70; I17 6.89 -4.24 2.48; Si(s) 0.45 -0.94 0.03; Si(s) 3.20 -0.11 0.10; Co(s) 5.09 -1.44 -0.09; Si(s) 4.39 -3.88 -0.03; Co(s) 6.38 -5.07 0.07; Si(s) 6.83 -2.81 -0.12"}}, "run_times": ["a search for a fragment's poses with the learned potential PET-MAD (107 atoms): 880 s on 16 vCPUs (AMD EPYC).", "a search for a step's saddles with the learned potential PET-MAD (107 atoms): 1,577 s on 16 vCPUs (Intel Xeon).", "rev-vdW-DF2 search for a saddle and its ends in our DFT code, with the learned potential PET-MAD choosing the steps, 2 runs (107 atoms): 481 to 1,153 s each on 16 vCPUs (AMD EPYC).", "rev-vdW-DF2 relaxation of a slab in our DFT code (90 atoms): 25 s on 16 vCPUs (AMD EPYC).", "rev-vdW-DF2 single point on a slab in our DFT code, with a search for lower electronic states, 3 runs (90 to 107 atoms): 59 to 655 s each on 16 vCPUs (AMD EPYC, Intel Xeon).", "r²SCAN+rVV10 single point on a slab in our DFT code, with a search for lower electronic states, 2 runs (90 to 107 atoms): 132 to 242 s each on 16 vCPUs (AMD EPYC, Intel Xeon).", "optB88-vdW single point on a slab in our DFT code, with a search for lower electronic states, 2 runs (90 to 107 atoms): 65 to 154 s each on 16 vCPUs (AMD EPYC, Intel Xeon).", "RPBE single point on a slab in our DFT code, with a search for lower electronic states, 2 runs (90 to 107 atoms): 38 to 48 s each on 16 vCPUs (AMD EPYC, Intel Xeon).", "searches for saddles and their ends with a learned potential, and not DFT (107 atoms): 37 s on one shared H100.", "rev-vdW-DF2 force constants of an adsorbate by finite differences in our DFT code, 3 runs (107 atoms): 587 to 1,159 s each on 16 vCPUs (Intel Xeon)."]}